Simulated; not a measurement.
{"step": "CH3NHCH2* → CH3NHCH* + H*", "face": "Ni(111)", "about": "Part of a network of reactions for the thermal atomic layer deposition of Ni on itself. The slab was cut from the crystal at rev-vdW-DF2's lattice (a = 3.497 Å), and is 6.1 Å thick, with its lowest 50% of atoms held. It's a magnet in rev-vdW-DF2, with up to 0.7 μB on an atom, and the learned potentials that proposed its structures take no spin. In rev-vdW-DF2's tests of this slab with Cl, CO and an adatom, a finer k-mesh than the energies' moved an energy of adsorption by up to 0.01 eV (0.8%), a wider cell (where the site was the same) by 0.007 eV (0.4%), and more held layers by 0.01 eV (0.6%), where the percentages are of those energies' mean size. r²SCAN+rVV10 makes the clean slab a stronger magnet than rev-vdW-DF2 does (0.81 μB an atom against 0.65), and can stand apart on it: counted from CH₄ and H₂, it puts a C atom 0.48 eV higher, against at most 0.13 on the pure metals without spin.", "method": "Plane-wave PAW DFT in our DFT code. rev-vdW-DF2 made the structures and vibrations, from starts that learned potentials proposed, and r²SCAN+rVV10, optB88-vdW and RPBE are single points on those structures. optB88-vdW is close kin to rev-vdW-DF2, so their agreement shows little, and RPBE has no dispersion, so it binds large fragments too weakly. A star marks what is adsorbed. Each fragment is alone in its cell on a clean face, where a film that grows is crowded and rough. Energies are electronic, with no zero-point energy unless they say so. The slab is Ni64, with its lowest 32 atoms held, in a cell of 0.85 nm² by 22.5 Å, with a dipole correction. Its k-mesh is 2×2 shifted for structures and 3×3 shifted for energies, which are extrapolated from a Gaussian smearing of 0.2 eV. Each energy had a search for lower electronic states. rev-vdW-DF2's also tested for a magnet, and the other methods have spin only where it found one. Wavenumbers are with the slab held still, so by the reduced mass the stretch of a bond to one of its atoms is too low, by up to about half where that atom is much the lighter. Reactants and products are each at their lowest found, and apart, from runs that aren't among those timed here. Atoms count as bonded within 1.22 times the sum of their covalent radii plus 0.1 Å, and hollows of different stacking aren't told apart.", "search": "The learned potential PET-MAD began 18 scans and 40 guesses with the bonds half made, and refined the lowest, which it also tried at 24 other places. Another learned potential climbed from 32 copies of the lowest tops. DFT tried 1 of the lowest paths, and a lower one may exist. Moves between sites and conformers are taken to be faster than the step. One calculator jumped between all these structures, which is the likely cause of any warning on its trajectory's energy.", "known_errors": ["Against 15 barriers of small molecules on Ru, Rh, Ir and NiAl, derived from measurements (three are those of functionals that match molecular beams, one of them RPBE), the mean absolute error was 0.41 eV (46% of the mean size) in rev-vdW-DF2, 0.50 (55%) in r²SCAN+rVV10, 0.35 (39%) in optB88-vdW and 0.16 (18%) in RPBE. On average rev-vdW-DF2 put the 7 from the gas 0.56 eV (77%) too low, the 5 splittings on the surface 0.29 eV (31%) too low and the 3 recombinations 0.28 eV (22%) too high. In rev-vdW-DF2, 29 differences between them of over 0.2 eV (0.87 on average) were 58% off, and 86% had the right sign. So rev-vdW-DF2 missed our pass mark (0.2 eV and 25%, with differences under 50% off and 85% right in sign). RPBE met it. Trends between faces are barely tested. No measured case had a halogen, a precursor or a large ligand, or was on Mo or a silicide.", "A random 162 steps were searched again on PET-MAD alone, about three times as hard and from another seed. In rev-vdW-DF2 its top was over 0.1 eV lower (about 14% of a typical barrier) in 24, and that much higher in 11. Only 10 of the lower ones were converged saddles that lead to the products, and those were at most 0.5 eV lower.", "As a test of the program alone, VASP made r²SCAN+rVV10 single points on the same structures for 1099 steps of smaller fragments without spin. Its barriers differed from our DFT code's by a mean 0.004 eV (0.6% of their mean size), and by at most 0.03."], "outcome": "The top is a saddle that was converged on DFT's forces, with a negative curvature along its mode. DFT relaxations from its two sides gave the structures before and after it. Those could stop at 0.05 eV/Å, so either may be a shelf and no true minimum.", "top_above_the_reactants_eV": {"rev-vdW-DF2": 0.55, "r²SCAN+rVV10": 0.6, "optB88-vdW": 0.6, "RPBE": 0.62, "range": "0.07 eV, 12% of their mean size (0.05 eV without RPBE)"}, "reaction_energy_eV": {"rev-vdW-DF2": -0.05, "r²SCAN+rVV10": 0.0, "optB88-vdW": -0.01, "RPBE": 0.01, "range": "0.06 eV, of values near zero (0.05 eV without RPBE)", "signs": "too near zero to tell"}, "rates": {"about": "By transition-state theory, at kT/h over the highest in free energy of the top and the two sides, with no tunnelling, diffusion or count of equivalent paths. Where two fragments meet, a constant is per site, and is to be multiplied by both coverages. The adsorbate's atoms vibrate harmonically on a rigid slab, with imaginary modes and those under 50 cm⁻¹ raised to that, which understates the entropy of what is loosely bound.", "°C": [200, 300, 400], "forward": {"rev-vdW-DF2_zero_point_change_to_the_top_eV": -0.13, "rev-vdW-DF2_prefactor_over_the_top_at_300_°C_per_s": "4.8e+12", "log10_rate_constant_per_s": {"rev-vdW-DF2": [8.2, 9.0, 9.6], "r²SCAN+rVV10": [7.7, 8.6, 9.2], "optB88-vdW": [7.6, 8.5, 9.2], "RPBE": [7.4, 8.4, 9.1], "range": [0.8, 0.6, 0.5], "range_without_RPBE": [0.6, 0.5, 0.4]}}, "backward": {"rev-vdW-DF2_zero_point_change_to_the_top_eV": -0.01, "rev-vdW-DF2_prefactor_over_the_top_at_300_°C_per_s": "1.2e+13", "log10_rate_constant_per_s": {"rev-vdW-DF2": [6.8, 7.9, 8.7], "r²SCAN+rVV10": [6.8, 8.0, 8.8], "optB88-vdW": [6.6, 7.8, 8.6], "RPBE": [6.7, 7.9, 8.7], "range": [0.2, 0.2, 0.2], "range_without_RPBE": [0.2, 0.2, 0.2]}}}, "in_rev-vdW-DF2": {"apart": {"CH3NHCH2*": "C to 2 Ni; N to 1 Ni", "CH3NHCH*": "C to 2 Ni; N to 1 Ni", "H*": "H to 3 Ni"}, "along_the_path": {"before": {"eV_against_the_top_on_the_structures_mesh": -0.55, "parting_C1–H2_Å": 1.11, "bonded": "C to 2 Ni; N to 1 Ni"}, "top": {"eV_against_the_top_on_the_structures_mesh": 0.0, "parting_C1–H2_Å": 1.71, "bonded": "C to 2 Ni; H to 1 Ni; N to 1 Ni"}, "after": {"eV_against_the_top_on_the_structures_mesh": -0.57, "parting_C1–H2_Å": 2.81, "bonded": "C to 3 Ni; H to 3 Ni; N to 1 Ni"}}, "at_the_top": {"bonds_to_the_slab_Å": {"C1–Ni(s)": [1.91, 1.94], "H2–Ni(s)": [1.49], "N4–Ni(s)": [1.98]}, "own_bonds_Å": {"C1–H3": 1.11, "C1–N4": 1.46, "N4–H5": 1.03, "N4–C6": 1.48, "C6–H7": 1.1, "C6–H8": 1.1, "C6–H9": 1.1}, "bader_charge_e": -0.21, "bader_charges_e": {"C1": 0.01, "H2": -0.06, "H3": 0.05, "N4": -0.97, "H5": 0.38, "C6": 0.3, "H7": 0.04, "H8": 0.03, "H9": 0.01}, "work_function_eV": {"clean": 5.33, "with_it": 4.16}, "d_band_centre_of_the_bonded_atoms_when_clean_eV": -1.46, "moment_of_the_cell_μB": {"clean": 41.45, "with_it": 40.16}, "largest_move_of_a_slab_atom_Å": 0.12, "wavenumbers_cm-1": "816i 92 132 198 204 278 334 383 466 570 743 859 921 1044 1104 1105 1198 1352 1390 1429 1437 1854 2903 2918 2992 3035 3321", "structure_Å": "C1 0.00 0.00 1.54; H2 -1.64 0.48 1.53; H3 0.29 0.70 2.35; N4 -0.06 -1.39 2.00; H5 -1.00 -1.65 2.32; C6 0.96 -1.78 3.00; H7 1.96 -1.57 2.59; H8 0.87 -2.86 3.19; H9 0.81 -1.22 3.94; Ni(s) -1.21 0.33 0.11; Ni(s) 1.26 0.29 0.09; Ni(s) 0.06 -1.92 0.09"}}, "run_times": ["a search for a fragment's poses with the learned potential PET-MAD (73 atoms): 519 s on 16 vCPUs (Intel Xeon).", "a search for a step's saddles with the learned potential PET-MAD (73 atoms): 719 s on 16 vCPUs (AMD EPYC).", "rev-vdW-DF2 search for a saddle and its ends in our DFT code, with the learned potential PET-MAD choosing the steps (73 atoms): 471 s on 16 vCPUs (AMD EPYC).", "rev-vdW-DF2 relaxation of a slab in our DFT code (64 atoms): 78 s on 16 vCPUs (AMD EPYC).", "rev-vdW-DF2 single point on a slab in our DFT code, with a search for lower electronic states, 3 runs (64 to 73 atoms): 145 to 222 s each on 16 vCPUs (AMD EPYC, Intel Xeon).", "r²SCAN+rVV10 single point on a slab in our DFT code, with a search for lower electronic states, 2 runs (64 to 73 atoms): 455 to 550 s each on 16 vCPUs (AMD EPYC, Intel Xeon).", "optB88-vdW single point on a slab in our DFT code, with a search for lower electronic states, 2 runs (64 to 73 atoms): 158 to 274 s each on 16 vCPUs (AMD EPYC, Intel Xeon).", "RPBE single point on a slab in our DFT code, with a search for lower electronic states, 2 runs (64 to 73 atoms): 316 to 347 s each on 16 vCPUs (Intel Xeon).", "searches for saddles and their ends with a learned potential, and not DFT (73 atoms): 16 s on one shared H100.", "rev-vdW-DF2 force constants of an adsorbate by finite differences in our DFT code, 2 runs (73 atoms): 615 to 1,175 s each on 16 vCPUs (Intel Xeon)."]}